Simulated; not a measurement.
{"formula": "VRuP", "space_group": "P-62m", "property": "band gap", "method": {"name": "HSE06, without phonons or spin–orbit coupling", "program": "dft", "known_error": "In our tests HSE06 closed several narrow gaps, of up to 0.3 eV, and an optical one of 0.75 eV. A zero can also be false where the real crystal has a lower symmetry."}, "notes": ["The run keeps the crystal's symmetry, so it could miss a gap that needs orbitals or charges to order.", "The remaining notes are on the crystal's structure and ground state.", "A non-collinear magnetic order, of which none was calculated, may be lower.", "r²SCAN can give a metal moments that are too large, or that the real one lacks, and can choose the wrong order.", "r²SCAN's large moments on V made several metals' volumes over 5% too large in our tests."], "caution": "The crystal's structure or ground state is in some doubt; see the notes after the results.", "structure": {"cell": {"a": 6.118, "c": 3.672}, "sites": [["V", "3f", 0.4102, 0, 0], ["Ru", "3g", 0.7455, 0, 0.5], ["P", "1a", 0, 0, 0], ["P", "2d", "1/3", "2/3", 0.5]], "relaxed_in": "r²SCAN", "starting_structure": "a calculated one from the Open Quantum Materials Database"}, "values": {"band_gap_eV": 0.0}, "ground_state": {"method": "r²SCAN", "program": "dft", "energy_above_hull_meV_per_atom": 27, "band_gap_eV": 0.0, "magnetic_order": "antiferromagnetic"}, "notes_on_the_results": {"notes": ["The remaining notes are on the crystal's structure and ground state.", "The crystal lies 27 meV per atom above another structure of this formula, one built by analogy with a form of TaRuP, in space group Pnma.", "In its magnetic order, a distortion strains the crystal by up to 0.4% and shifts atoms by up to 0.02 Å, which is averaged out in the structure that is given."]}, "run_times": {"this_property": ["HSE06 single point with band energies (18 atoms, 72 k-points, bands at 10 k-points, spin-polarised): 3.5 min on 16 vCPUs (AMD EPYC).", "HSE06 single point (18 atoms, 72 k-points, spin-polarised): 80 s on 16 vCPUs (AMD EPYC).", "Together these used 78 vCPU-minutes."]}}